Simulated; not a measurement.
{"formula": "LiGaSe2", "space_group": "Pna2_1", "property": "relaxed structure and ground state", "method": {"name": "r²SCAN", "program": "dft", "in_general": "The crystal is relaxed with density functional theory in a plane-wave PAW code, using r²SCAN, a meta-GGA functional, with spin. DFT starts from a learned potential's guess (PET-MAD or PET-OMat) where that lies near the starting structure, and from the starting structure too where the guess goes far. A few collinear magnetic orders are tried wherever a moment survives, and the relaxation keeps the starting symmetry unless such an order lowers it. All this is at 0 K, for perfectly ordered crystals, without zero-point energy, spin–orbit coupling, a Hubbard U or long-range dispersion forces."}, "values": {"volume_Å3_per_atom": 23.45, "density_g_per_cm3": 4.15, "formation_energy_eV_per_atom": -1.057, "cohesive_energy_eV_per_atom": 3.42, "band_gap_eV": 2.73, "least_direct_gap_eV": 2.73, "magnetic_order": "none"}, "structure": {"cell": {"a": 6.878, "b": 8.278, "c": 6.591}, "sites": [["Li", "4a", 0.0875, 0.1218, 0], ["Ga", "4a", 0.0729, 0.626, 0.0032], ["Se", "4a", 0.0662, 0.6184, 0.3704], ["Se", "4a", 0.0937, 0.1346, 0.3871]], "relaxed_in": "r²SCAN", "starting_structure": "a measured one from the Crystallography Open Database", "before_relaxation": {"space_group": "Pna2_1", "cell": {"a": 6.832, "b": 8.237, "c": 6.535}, "sites": [["Li", "4a", 0.09, 0.122, 0], ["Ga", "4a", 0.073, 0.6259, 0.0049], ["Se", "4a", 0.0661, 0.6186, 0.3727], ["Se", "4a", 0.0936, 0.1348, 0.3884]]}}, "measured": ["Measured at an unlisted temperature: a = 6.832 Å, b = 8.237 Å and c = 6.535 Å (Isaenko et al., Crystal Research and Technology 38, 379, 2003; COD 1531591). The relaxed volume is 2.0% larger. In the measured cell, the relaxed fractional coordinates put every atom within 0.02 Å of its measured place."], "notes_on_the_results": {"notes": ["Relaxed LiGaSe₂: space group Pna2_1, 16 atoms in the primitive cell, 23.45 Å³ per atom, 4.15 g/cm³", "Neighbours: Li has 4 Se at 2.53 to 2.57 Å [LiSe₄ tetrahedron, angles 107 to 114°]. Ga has 4 Se (1 at 2.40, 1 at 2.41 and 2 at 2.42 Å) [GaSe₄ tetrahedron, angles 107 to 113°]. Se1 has 2 Ga at 2.40 and 2.42 Å and 2 Li at 2.53 and 2.54 Å. Se2 has 2 Ga at 2.41 and 2.42 Å and 2 Li at 2.55 and 2.57 Å. The shortest Li–Ga distance is 3.92 Å.", "Formation energy: −1.057 eV per atom, from bcc Li (space group Im-3m), α-Ga (space group Cmce) and trigonal Se (space group P3_121).", "Magnetism: no moments survive from a start with parallel spins.", "Band gap (r²SCAN): 2.73 eV, direct, at Γ."]}, "run_times": {"this_calculation": ["r²SCAN single point, 2 runs (16 atoms): 46 s (96 k-points) and 62 s (36 k-points, spin-polarised) on 4 vCPUs (AMD EPYC).", "r²SCAN relaxation (16 atoms, 36 k-points, 4 steps): 9 s on 16 vCPUs (AMD EPYC).", "r²SCAN single point with band energies (16 atoms, 36 k-points, bands at 66 k-points): 13 s on 16 vCPUs (AMD EPYC).", "r²SCAN single point with band energies (16 atoms, 36 k-points, bands at 4 k-points): 30 s on 4 vCPUs (AMD EPYC).", "Together these used 15 vCPU-minutes."]}}